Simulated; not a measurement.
{"formula": "Sr4FeMoO8", "space_group": "C2/m", "property": "magnetic ground state among collinear orders", "method": {"name": "r²SCAN+U (U = 2.5 eV on Fe and 2.7 eV on Mo)", "program": "dft", "known_error": "On oxides and halides with a U in our tests, it told rightly whether a magnet has a net moment or is an antiferromagnet in 158 of 184, missed measured ordered moments by 0.3 μB on average, and gave an order to 10 of 11 that really have none. Its competing phases and elements may have used one too. Put on one zero, their energies agreed within 0.13 meV per atom in nine of ten, but about one magnetic run in fifty ended in another state."}, "notes": ["The moments are spins alone, and a site's is that within a sphere whose radius is about 0.4 of its atom's shortest bond. That holds only a third to three quarters of a 4d or 5d ion's spin.", "A label such as O1 counts that element's sites, in the structure's order.", "The gap in r²SCAN+U may be too narrow, but a U on Mo or W can also open a gap in a crystal that is really a metal.", "With a U, an order of the d orbitals can distort a crystal far more than it really does."], "caution": "Some of these results are doubtful; see the notes after them.", "structure": {"cell": {"a": 5.536, "b": 12.728, "c": 5.537, "beta": 90.97}, "sites": [["Sr", "4g", 0, 0.3519, 0], ["Sr", "4h", 0, 0.1462, 0.5], ["Fe", "2a", 0, 0, 0], ["Mo", "2d", 0, 0.5, 0.5], ["O", "4g", 0, 0.1615, 0], ["O", "4h", 0, 0.3397, 0.5], ["O", "4i", 0.2458, 0, 0.7454], ["O", "4i", 0.2613, 0, 0.2546]], "relaxed_in": "r²SCAN+U (U = 2.5 eV on Fe and 2.7 eV on Mo)", "starting_structure": "a calculated one from the Materials Project"}, "values": {"magnetic_order": "antiferromagnetic", "kind_of_order_is_decided_in_this_method": true, "net_moment_μB_per_formula_unit": 0.0, "site_moments_μB": {"Fe": [3.95, -3.95], "Mo": [0.48, -0.48], "O1": [0.12, -0.12], "O4": [0.04, -0.04], "O3": [0.05, -0.05]}, "list_of_orders": [{"order": "spins opposed in half of the Fe–Mo pairs at 3.92 Å, none of the Fe–Fe pairs at 5.51 Å, all at 5.59 Å and all at 6.91 Å", "energy_meV_per_magnetic_atom": -17.7}, {"order": "spins opposed in half of the Fe–Mo pairs at 3.92 Å, all of the Fe–Fe pairs at 5.51 Å, none at 5.59 Å and half at 6.91 Å", "energy_meV_per_magnetic_atom": -17.5}, {"order": "spins opposed in half of the Fe–Mo pairs at 3.92 Å, none of the Fe–Fe pairs at 5.51 Å, all at 5.59 Å and none at 6.91 Å", "energy_meV_per_magnetic_atom": -17.0}, {"order": "spins opposed in all of the Fe–Mo pairs at 3.92 Å, none of the Fe–Fe pairs at 5.51 Å, none at 5.59 Å and all at 6.91 Å", "energy_meV_per_magnetic_atom": -14.5}, {"order": "Fe opposed to Mo (spins opposed in all of the Fe–Mo pairs at 3.92 Å, none of the Fe–Fe pairs at 5.51 Å, none at 5.59 Å and none at 6.91 Å)", "energy_meV_per_magnetic_atom": -13.4}, {"order": "the ground state's order (spins opposed in half of the Fe–Mo pairs at 3.92 Å, all of the Fe–Fe pairs at 5.51 Å, all at 5.59 Å and half at 6.91 Å)", "energy_meV_per_magnetic_atom": -11.2}, {"order": "parallel spins", "energy_meV_per_magnetic_atom": 0}]}, "ground_state": {"method": "r²SCAN+U", "program": "dft", "energy_above_hull_meV_per_atom": 0}, "notes_on_the_results": {"notes": ["By their coarse meshes of k-points, the list's energies can be several meV off.", "The crystal's relaxation began in space group Cmmm with 14 atoms in the primitive cell, and didn't keep that symmetry.", "Spins are parallel out to 3.88 Å, and opposed in all of the Fe–Mo pairs at 3.95 Å and in all of the Fe–Fe pairs at 5.54 Å. The spins form alternating (−1 1 1) layers, 3.8 Å apart. The pairs that O bridges at over 140° are Fe–O–Mo at 3.88 Å (178°), all parallel; and Fe–O–Mo at 3.95 Å (178°), all opposed.", "This is the lowest state found from nine collinear starts. The list's distances and energies, per Fe or Mo atom, are from rougher runs with fewer k-points, on the structure to which parallel spins first relaxed. With the two compared states relaxed and with the full k-points, this state lies 19.6 meV per Fe or Mo atom below parallel spins. The order that is lowest in the list was relaxed too, and ended clearly higher. The list leaves out further states, from −0.6 up. In the list, the state at −13.4 is a metal.", "Parallel spins gain 19.0 meV per Fe or Mo atom by a distortion that changes the crystal's symmetry, to which an opposed order led, and the comparison allows for that.", "The electrons with a U may settle in several states, and this is the lowest that a search found in this cell. The orbitals with a U have less symmetry than the starting structure, and the atoms were free to follow."]}}